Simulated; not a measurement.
{"formula": "V2CrRh", "space_group": "P4/mmm", "property": "relaxed structure and formation energy", "method": {"name": "r²SCAN", "program": "dft", "known_error": "On magnetic metals in our tests, it missed measured formation enthalpies by 0.08 eV per atom and volumes by 2% on average. Its competing phases and elements may have used any of our builds. Put on one zero, their energies agreed within 0.13 meV per atom in nine of ten, but about one magnetic run in fifty ended in another state."}, "notes": ["A learned potential took the relaxation's first steps, and DFT finished it. No distortion of lower symmetry was looked for, except any that an order of spins or orbitals brings, so the crystal may be unstable against one.", "The hull is built from a list of measured and predicted phases of these elements, in the same method. Most of those were relaxed by a learned potential and then loosely by DFT, which in a few left the potential's cell as it was.", "In our tests the cohesive energies of 22 transition metals missed by 0.4 eV per atom on average, and a compound carries its elements' errors in proportion.", "The states at the Fermi level are averaged over about 0.1 eV.", "The formation energy is relative to bcc V, antiferromagnetic bcc Cr and fcc Rh.", "Our list of phases has no other structure of this formula, so none was compared.", "r²SCAN puts the magnetic metals Cr, Fe and Co too low in energy beside many of their compounds, so one that has been made can seem unstable, most of all where that element is among its competing phases. In our tests, the formation energies of CoSb, Co₂P, Zr₂Co, HfCo₂, FeGe, FeSi and Cr₃Si lay about 0.1 to 0.2 eV per atom above measured ones, but those of Pt's alloys with Cr or Fe (CrPt₃, FePt, FePt₃ and Fe₃Pt) lay about as far below.", "r²SCAN can give a metal moments that are too large, or that the real one lacks, and can choose the wrong order."], "caution": "Some of these results are doubtful; see the notes after them.", "values": {"formation_energy_eV_per_atom": -0.243, "energy_above_hull_meV_per_atom": 51, "cohesive_energy_eV_per_atom": 4.81, "band_gap_eV": 0.0, "states_at_fermi_level_per_eV_per_atom": 0.66, "unenhanced_sommerfeld_coefficient_mJ_per_K2_per_mol_of_atoms": 1.55, "density_g_per_cm3": 8.11, "volume_Å3_per_atom": 13.14, "magnetic_order": "ferrimagnetic", "kind_of_order_is_decided_in_this_method": true, "net_moment_μB_per_formula_unit": 1.03, "dimensions_of_bonding": 3, "is_polar": false, "nearest_neighbours_Å": {"V–Cr": 2.53, "V–Rh": 2.62}, "neighbours": {"V": "4 Cr at 2.53 Å, 4 Rh at 2.62 Å and 6 V (1 at 2.84, 4 at 2.95 and 1 at 3.18 Å)", "Cr": "8 V at 2.53 Å, 4 Cr at 2.95 Å and 2 Rh at 3.01 Å", "Rh": "8 V at 2.62 Å, 4 Rh at 2.95 Å and 2 Cr at 3.01 Å"}, "lowest_mixture_of_other_formulas": [{"formula": "V3Rh", "space_group": "Pm-3n", "share_of_atoms": 0.5, "formation_energy_eV_per_atom": -0.365, "structure_is_from": "the Materials Project"}, {"formula": "VRh", "space_group": "Cmmm", "share_of_atoms": 0.25, "formation_energy_eV_per_atom": -0.442, "structure_is_from": "the Materials Project"}, {"formula": "Cr", "share_of_atoms": 0.25}], "energy_above_that_mixture_meV_per_atom": 51}, "structure": {"cell": {"a": 2.954, "c": 6.023}, "sites": [["V", "2g", 0, 0, 0.2362], ["Cr", "1c", 0.5, 0.5, 0], ["Rh", "1d", 0.5, 0.5, 0.5]], "relaxed_in": "r²SCAN", "before_relaxation": {"source": "a calculated one from the Alexandria database", "space_group": "P4/mmm", "cell": {"a": 2.935, "c": 6.05}, "sites": [["V", "2g", 0, 0, 0.2261], ["Cr", "1c", 0.5, 0.5, 0], ["Rh", "1d", 0.5, 0.5, 0.5]]}}, "notes_on_the_results": {"notes": ["Against the structure on which the magnetic orders were first compared, the lowest one's relaxation strains the crystal by up to 1.2% and shifts atoms by up to 0.05 Å."]}, "run_times": {"relaxation_and_ground_state": ["The learned potential PET-OMat, first guess at the structure, which DFT may not use (4 atoms): 8 s on 4 vCPUs (AMD EPYC).", "r²SCAN single point, 9 runs (spin-polarised): from 12 s (4 atoms, 192 k-points) to 1.7 min (8 atoms, 484 k-points, light settings) on 4 vCPUs (AMD EPYC), summing to 7.1 min.", "r²SCAN relaxation, 4 runs (4 atoms): from 7 s (726 k-points, 6 steps) to 28 s (810 k-points, spin-polarised, 9 steps) on 4 vCPUs (AMD EPYC), summing to 64 s.", "r²SCAN relaxation, 3 runs (4 atoms): from 9 s (4,046 k-points, 6 steps) to 23 s (3,872 k-points, spin-polarised, 5 steps) on 16 vCPUs (AMD EPYC), summing to 49 s.", "r²SCAN single point, 15 runs (light settings): from 4 s (4 atoms, 980 k-points) to 32 s (8 atoms, 400 k-points, spin-polarised) on 4 vCPUs (AMD EPYC), summing to 3.8 min.", "r²SCAN single point, 2 runs (8 atoms, spin-polarised, light settings): 12 s (500 k-points) and 15 s (512 k-points) on 16 vCPUs (AMD EPYC).", "r²SCAN single point with band energies (4 atoms, 3,872 k-points, bands at 364 k-points, spin-polarised): 11 s on 16 vCPUs (AMD EPYC).", "Together these used 72 vCPU-minutes."]}}